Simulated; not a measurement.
{"formula": "K2TiF6", "space_group": "Fm-3m", "property": "relaxed structure and formation energy", "method": {"name": "r²SCAN", "program": "dft", "known_error": "On oxides and halides in our tests, it missed measured formation enthalpies by 0.07 eV per atom and volumes by 1% on average. Its competing phases and elements may have used any of our builds. Put on one zero, their energies agreed within 0.13 meV per atom in nine of ten, but about one magnetic run in fifty ended in another state."}, "notes": ["A learned potential took the relaxation's first steps, and DFT finished it. No distortion of lower symmetry was looked for, except any that an order of spins or orbitals brings, so the crystal may be unstable against one.", "The hull is built from a list of measured and predicted phases of these elements, in the same method. Most of those were relaxed by a learned potential and then loosely by DFT, which in a few left the potential's cell as it was.", "In our tests the cohesive energies of 22 transition metals missed by 0.4 eV per atom on average, and a compound carries its elements' errors in proportion.", "The formation energy is relative to bcc K, ω-Ti (lower in r²SCAN than its usual form) and F₂ molecules.", "The gap of a halide in r²SCAN is typically 25 to 35% too narrow, by our tests."], "values": {"formation_energy_eV_per_atom": -3.504, "energy_above_hull_meV_per_atom": 30, "cohesive_energy_eV_per_atom": 4.8, "band_gap_eV": 5.62, "gap_is_direct": false, "least_direct_gap_eV": 5.63, "density_g_per_cm3": 2.84, "volume_Å3_per_atom": 15.57, "magnetic_order": "none", "dimensions_of_bonding": 3, "is_polar": false, "nearest_neighbours_Å": {"Ti–F": 1.87, "K–F": 2.92}, "neighbours": {"K": "12 F at 2.92 Å [KF₁₂ cuboctahedron]", "Ti": "6 F at 1.87 Å [TiF₆ octahedron]", "F": "1 Ti at 1.87 Å and 4 K at 2.92 Å"}, "shortest_distances_of_other_pairs_Å": {"K–Ti": 3.57}, "lowest_mixture_of_other_formulas": [{"formula": "K3TiF7", "space_group": "P4/mbm", "share_of_atoms": 0.611, "formation_energy_eV_per_atom": -3.404, "structure_is_by_analogy": true}, {"formula": "KTiF5", "space_group": "P2_12_12_1", "share_of_atoms": 0.389, "formation_energy_eV_per_atom": -3.588, "structure_is_by_analogy": true}], "energy_above_that_mixture_meV_per_atom": -28}, "measured": ["Measured on K2TiF6 (P-3m1): density 2.992 g/cm³ (293 K).", "Measured on K2TiF6 (trigonal, P-3m1): density 3.012 g/cm³ (288 K).", "Measured on K2TiF6 (P-3m1): density 3.012 g/cm³ (relative density).", "Measured on K2TiF6 (P-3m1): volume 14.63 Å³/atom (diffraction)."], "structure": {"cell": {"a": 8.245}, "sites": [["K", "8c", 0.25, 0.25, 0.25], ["Ti", "4a", 0, 0, 0], ["F", "24e", 0.2265, 0, 0]], "relaxed_in": "r²SCAN", "before_relaxation": {"source": "a calculated one from the Materials Cloud three-dimensional crystals database, as copied in the data set Massive Atomic Diversity", "space_group": "Fm-3m", "cell": {"a": 8.297}, "sites": [["K", "8c", 0.25, 0.25, 0.25], ["Ti", "4a", 0, 0, 0], ["F", "24e", 0.2251, 0, 0]]}}, "notes_on_the_results": {"notes": ["The crystal lies 30 meV per atom above another structure of this formula, a measured one (COD 2310962) in space group P-3m1. That structure has a formation energy of −3.534 eV per atom and 14.4 Å³ per atom, and is listed with 9 atoms in its primitive cell. On its own mesh of k-points, that structure's gap is 5.5 eV in r²SCAN.", "No moments survive from a start with parallel spins.", "The band gap is indirect, from Γ to X. The least direct gap lies at Γ."]}, "run_times": {"relaxation_and_ground_state": ["r²SCAN single point, 2 runs (9 atoms): 5 s (7×7×7 k-mesh) and 6 s (4×4×4 k-mesh, spin-polarised) on 4 vCPUs (AMD EPYC).", "r²SCAN relaxation (9 atoms, 4×4×4 k-mesh, 5 steps): 7 s on 4 vCPUs (AMD EPYC).", "r²SCAN single point with band energies, 2 runs (9 atoms, 4×4×4 k-mesh): 5 s (bands at 11 k-points) and 8 s (bands at 33 k-points) on 4 vCPUs (AMD EPYC).", "Together these used 2.1 vCPU-minutes."]}}